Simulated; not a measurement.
{"formula": "La4Bi2SbAs", "space_group": "P2/m", "property": "band gap", "method": {"name": "HSE06, without phonons or spin–orbit coupling, but for the values that name the coupling", "program": "dft", "known_error": "In our tests HSE06 closed several narrow gaps, of up to 0.3 eV, and an optical one of 0.75 eV. A zero can also be false where the real crystal has a lower symmetry."}, "values": {"band_gap_eV": 0.0, "band_gap_with_spin_orbit_eV": 0.0}, "structure": {"cell": {"a": 7.947, "b": 4.581, "c": 7.96, "beta": 109.38}, "sites": [["La", "2m", 0.2539, 0, 0.7407], ["La", "2n", 0.2614, 0.5, 0.264], ["Bi", "1a", 0, 0, 0], ["Bi", "1e", 0.5, 0.5, 0], ["Sb", "1f", 0, 0.5, 0.5], ["As", "1g", 0.5, 0, 0.5]], "relaxed_in": "r²SCAN+rVV10", "starting_structure": "a calculated one from the Alexandria database"}, "ground_state": {"method": "r²SCAN+rVV10", "program": "dft", "energy_above_hull_meV_per_atom": 23, "band_gap_eV": 0.0, "band_gap_with_spin_orbit_eV": 0.0, "magnetic_order": "none"}, "notes_on_the_results": {"notes": ["The valence and conduction bands overlap, by at least 0.41 eV.", "When HSE06 is made self-consistent with spin–orbit coupling, any gap is still under 0.05 eV.", "The remaining notes are on the crystal's structure and ground state.", "Spin–orbit coupling takes the ground state's density of states at the Fermi level from 0.07 to 0.12 per eV per atom."]}, "run_times": {"this_property": ["HSE06 single point with band energies (8 atoms, 54 k-points, bands at 3 k-points): 31 s on 16 vCPUs (AMD EPYC).", "HSE06+SOC single point with band energies (8 atoms, 54 k-points, bands at 1 k-point): 1.8 min on 32 vCPUs (AMD EPYC).", "Together these used 64 vCPU-minutes."]}}